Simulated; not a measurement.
{"formula": "CoBr2", "space_group": "P-3m1", "property": "an insulator's onset of absorption, refractive index and limiting solar efficiency", "method": {"name": "an absorption spectrum, starting from the crystal as relaxed in r²SCAN+U+rVV10 (U = 2.3 eV on Co)", "program": "dft", "settings": {"gap": "own", "wavelength": 589, "thickness": 500}, "run_in": "r²SCAN+U+rVV10", "by_quantity": ["optical gap: r²SCAN+U+rVV10 with independent particles and r²SCAN+U+rVV10's gap, where absorption reaches 1 per μm", "birefringence: r²SCAN+U+rVV10 with independent particles and r²SCAN+U+rVV10's gap, at 589 nm; in size", "birefringence: r²SCAN+U+rVV10 with independent particles and r²SCAN+U+rVV10's gap, at long wavelengths; in size", "electronic permittivity: r²SCAN+U+rVV10 with independent particles and r²SCAN+U+rVV10's gap; a mean over directions", "refractive index: r²SCAN+U+rVV10 with independent particles and r²SCAN+U+rVV10's gap, at 589 nm; a mean over directions", "refractive index: r²SCAN+U+rVV10 with independent particles and r²SCAN+U+rVV10's gap, at long wavelengths; a mean over directions"], "in_general": "Direct transitions are summed as independent particles, usually on r²SCAN's bands, and all are moved by one shift, to the chosen method's least direct gap. Excitons, local fields, phonons and spin–orbit coupling are left out. Abbe numbers are typically a quarter too high, and absorption near the edge is often only half the measured. The DFT code gives the shifted dielectric function and the gap's transitions, from few k-points, since it interpolates by k·p theory. Our own scripts work out the absorption, indices, Kane energy and a film's limiting efficiency under NREL's ASTM G173 spectrum."}, "notes": ["In a magnet one shift for all transitions is crude, and those within an ion's own shell, which colour many such crystals, are missing. Local fields would lower the index and the absorption most for light polarised perpendicular to its layers."], "values": {"photon_energy_at_which_absorption_reaches_1_per_μm_in_eV": "3.01 (0.36 eV above the gap)", "height_of_the_onset_of_absorption_above_the_band_gap_in_eV": 0.36, "Kane_energy_of_the_transition_across_the_least_direct_gap_in_eV": 0.0, "spread_of_the_onset_of_absorption_between_polarisations_in_eV": 0.11, "absorption_coefficient_at_589_nm_in_per_μm": 0, "limiting_solar_efficiency_of_a_film_500_nm_thick_in_%": 4.3, "refractive_index_at_589_nm": 2.22, "refractive_index_at_589_nm_if_that_lies_below_the_direct_gap": 2.22, "long-wave_refractive_index_by_independent_particles": 2.12, "electronic_permittivity_by_independent_particles": 4.5, "birefringence_at_589_nm": 0.084, "birefringence_at_589_nm_if_that_lies_below_the_direct_gap": 0.084, "long-wave_birefringence_by_independent_particles": 0.071, "Abbe_number": null}, "structure": {"cell": {"a": 3.745, "c": 6.101}, "sites": [["Co", "1a", 0, 0, 0], ["Br", "2d", "1/3", "2/3", 0.2356]], "relaxed_in": "r²SCAN+U+rVV10 (U = 2.3 eV on Co)", "starting_structure": "a calculated one from the Materials Project"}, "notes_on_the_results": {"notes": ["Optical spectrum by independent particles, in the DFT code with r²SCAN+U+rVV10, without excitons, local fields, phonons or spin–orbit coupling. The least direct gap is the same as in r²SCAN+U+rVV10, 2.66 eV. That is also its band gap, to within 0.02 eV.", "The transition across r²SCAN+U+rVV10's least direct gap is forbidden or nearly so: its Kane energy 2|p|²/m is under 0.01 eV. The first one at that point whose mean Kane energy is 1 eV or more lies 0.53 eV higher.", "Averaged over polarisations, absorption reaches 1 per μm (10⁴ cm⁻¹) at 3.01 eV, which is 0.36 eV above the band gap of 2.66 eV, and 10 per μm at 3.30 eV. At 589 nm (2.10 eV) there is none. Direct absorption that is under 1 per μm, but can still matter in a thick piece, begins at the least direct gap of 2.66 eV.", "Some polarisation reaches 1 per μm at 2.95 eV, and at 3.06 eV all of them do, a spread of 0.11 eV. By axis, it is first reached at 3.06 eV across c and 2.95 eV along c.", "Up to 10 eV, the mean ε₂ has peaks of 3.6 at 3.9 eV, 2.5 at 5.6 eV, 7.5 at 7.2 eV and 5.6 at 9.1 eV.", "With the ions held, the mean permittivity is 4.50 in the static limit, for a long-wave index of 2.12 and a birefringence of 0.071. At 589 nm the mean refractive index is 2.22 (2.25 across c and 2.17 along c), with a birefringence of 0.084. The mean index rises by 0.0969 from 656 to 486 nm, for an Abbe number of 12.6, which doesn't count, since the crystal absorbs at or near those wavelengths.", "Sunlight (AM1.5G) offers 4.4 mA/cm² above the band gap of 2.66 eV, of which a film 500 nm thick on a mirror, with no reflection at its front, absorbs 2.0. With only the radiative loss of a perfect absorber with that gap, the film's efficiency would be 4.3%."]}, "run_times": {"this_calculation": ["r²SCAN+U+rVV10 single point with independent-particle optics, 2 runs (6 atoms, 300 k-points, spin-polarised): 22 s (1 k-point for the optics, 23 empty bands) and 6.6 min (38 empty bands) on 4 vCPUs (Intel Xeon)."]}}